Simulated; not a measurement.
{"material": "amorphous SiO₂/largely crystalline HfO₂ with an oxide layer of 75% Sc and 25% Gd", "family": "dipole layers between amorphous silica and largely crystalline hafnia", "design": {"dopant": "Sc", "codopant": "Gd", "share": 25}, "added_cations_1e14_per_cm2": {"Gd": 1.81, "Sc": 5.44}, "method": "Learned potentials made this structure. NEP89 quenched the two films, and PET-MAD relaxed them, and then, with every mass set to 25 u, melted the middle of the stack at 5000 K, held it at 3200 K for 4.5 ps, cooled it to 1400 K in 9 ps and then to 100 K, and relaxed it. r²SCAN in VASP at 420 eV (PAW, Γ point, dipole correction) then relaxed it for up to 12 steps, towards 0.12 eV/Å. Atoms tagged 0 stayed where the potentials put them, and those tagged 2 moved as one body. A threshold shift is the vacuum step of a blank, which is the same stack with a layer of HfO₂, less this stack's. The learned potential is poor for open 4f shells, so it melted Y in place of Gd, and only the DFT relaxation tells the two apart. There Gd is trivalent, with its 4f electrons held in the core, so their levels are left out of the gap. Our DFT code has no PAW file of Eu, Gd or Yb with 4f in the core, so VASP calculated these cells. The undoped ones are our DFT code's.", "check_against_measurements": "This method missed its check: for six elements, differences between mean shifts were 0.32 V off, where 0.25 was allowed and predicting no change gives 0.44. That supports a large change's direction, and not its size. The other quantities are unchecked. Measured with Gd alone, in other stacks: about −0.35 V from a cap of unknown dose, though +0.11 V without the gate's silicon overlayer (Caraveo-Frescas et al., Applied Physics Letters, 2012). Measured with Sc alone, in other stacks: −0.05 V for a whole film of its oxide, with fixed charge taken out (Adachi et al., ECS Transactions 11(4), 157, 2007).", "limits": "There is no silicon channel, gate metal or fixed charge, and the layer was put at the interface by hand. The potentials have no explicit long-range electrostatics. PET-MAD's energies favour large dipoles more than r²SCAN's do, so it probably exaggerates differences between layers. The slab's free faces can set its gap. The melt's height is fixed by an assumed volume for each oxide, which the added thickness mostly repeats.", "note": "This is one small glass. Its step scatters from glass to glass by 0.6 to 1.2 V, depending on the layer, so only the mean of many is a prediction. A state's shares are of its weight inside VASP's PAW spheres, and another division would give other shares.", "zero_of_the_shifts": "The blank only adds HfO₂ to HfO₂, which should shift nothing, yet its vacuum step lies 0.26 ± 0.05 V from that of the stack with no layer, for an unknown cause. So the zero of these shifts is unsure by about that much, and those from the blank were mostly more negative than the measured ones.", "threshold_shift_of_all_cells_V": {"mean": -0.302, "standard_error": 0.073, "cells": 128, "mean_from_the_stack_with_no_layer": -0.037}, "r2SCAN": {"vacuum_step_hafnia_less_silica_eV": -0.604, "slab_gap_eV": 4.115, "highest_filled_state_shares": {"Si": 0.0, "O": 0.95, "Hf": 0.05, "Sc": 0.01, "Gd": 0.0}, "lowest_empty_state_shares": {"Si": 0.0, "O": 0.08, "Hf": 0.05, "Sc": 0.85, "Gd": 0.02}, "threshold_shift_V": -0.904, "largest_force_left_eV_per_angstrom": 0.181, "dopants": {"Gd": {"effective_coordination_number": 6.1, "oxygen_bond_angstrom": 2.36, "share_of_its_oxygens_on_Si": 0.36, "share_of_its_oxygens_on_Hf": 0.79}, "Sc": {"effective_coordination_number": 4.67, "oxygen_bond_angstrom": 2.061, "share_of_its_oxygens_on_Si": 0.26, "share_of_its_oxygens_on_Hf": 0.7}}, "Si_O_Si_bridges": 44, "oxygens_on_one_Si": 8, "O_O_bonds": 0}, "structure_from_the_learned_potentials": {"cell_angstrom": [10.5, 10.5, 29.0], "elements": "Si O O O O O O Si O Si O O Si O Si Si O O O O O O O Si O Si Si Si O Si O O Si O Si O O O Si Si O O O O O O Si Si O O O O O O Si Si O O O O O Si Si O O O O Si O Si O Si O Hf Hf O Hf Hf Hf O O Hf Hf O O Hf Hf O Hf O O O O O O O Hf O Hf Hf O O O Hf O O O O O O Hf O O Hf O O O Hf O O O Hf O O O Hf O Hf O O O O O O O Hf Hf O Hf Hf O O O O O O O Sc O O O Sc O Sc O O O O Gd O Sc Sc Gd Sc", "tags": "00010101010100010110011010101001110000010110100111100011001011001011111012222121222122121121212221111221221122111111122222211221112121211221211111111111111111111111", "positions_angstrom": [[4.192, 7.309, 6.325], [10.113, 2.678, 7.001], [5.676, 0.878, 5.203], [4.118, 5.142, 12.238], [7.445, 2.252, 6.708], [4.238, 9.401, 13.397], [2.158, 2.069, 6.479], [2.849, 10.102, 13.195], [2.629, 6.923, 6.097], [0.861, 0.467, 11.44], [1.363, 6.406, 8.425], [2.142, 5.664, 10.724], [7.486, 5.762, 8.659], [6.693, 7.176, 8.546], [5.198, 10.013, 6.022], [8.699, 0.273, 9.82], [8.448, 8.192, 6.458], [7.673, 5.193, 10.146], [7.984, 7.9, 11.207], [10.499, 6.681, 6.058], [5.989, 3.708, 5.335], [3.555, 3.408, 10.363], [0.048, 7.329, 10.543], [3.377, 1.341, 7.275], [9.971, 8.388, 12.905], [1.363, 6.176, 6.798], [0.24, 9.476, 13.818], [5.959, 2.256, 6.085], [5.706, 1.567, 12.535], [1.162, 3.162, 7.161], [6.44, 9.789, 7.043], [8.515, 3.416, 11.936], [0.79, 6.013, 9.902], [10.206, 10.489, 10.416], [8.837, 1.728, 7.305], [5.156, 6.067, 5.965], [8.263, 9.516, 8.861], [6.666, 4.734, 7.705], [5.213, 7.354, 9.163], [8.912, 4.708, 11.13], [4.788, 8.552, 5.419], [5.855, 4.274, 13.808], [4.622, 5.91, 9.754], [4.737, 2.256, 7.185], [7.667, 0.513, 11.017], [1.644, 3.34, 8.716], [6.424, 5.077, 6.111], [6.946, 0.535, 12.46], [7.842, 6.806, 20.001], [2.942, 3.757, 14.686], [0.212, 0.455, 12.982], [8.926, 6.031, 7.976], [8.643, 1.626, 8.913], [3.774, 10.405, 6.691], [5.088, 5.664, 13.43], [6.48, 8.125, 11.756], [4.245, 7.67, 7.922], [7.83, 5.786, 5.61], [2.203, 10.057, 11.661], [1.404, 4.589, 6.474], [9.172, 5.902, 12.262], [9.445, 7.411, 11.736], [8.938, 6.659, 6.465], [8.978, 0.225, 6.693], [10.128, 9.586, 15.279], [2.813, 1.052, 8.772], [10.25, 4.773, 10.163], [2.423, 2.379, 9.741], [1.452, 1.907, 10.959], [3.623, 5.036, 10.695], [5.431, 8.263, 10.508], [8.029, 9.513, 7.251], [9.385, 9.432, 18.044], [9.553, 1.474, 23.371], [4.305, 9.308, 22.27], [0.806, 7.869, 23.794], [6.054, 1.473, 23.371], [9.988, 4.593, 16.189], [9.553, 6.724, 23.37], [6.164, 9.617, 18.218], [2.555, 8.191, 21.977], [7.803, 9.311, 22.273], [2.554, 6.721, 23.367], [4.291, 4.327, 20.162], [0.8, 5.428, 23.736], [0.804, 4.057, 22.268], [9.528, 5.533, 19.594], [7.799, 5.43, 23.743], [2.465, 0.278, 19.632], [4.268, 6.837, 19.838], [7.805, 2.623, 23.797], [9.624, 3.952, 18.159], [6.054, 2.943, 21.981], [7.961, 0.965, 13.675], [7.805, 7.872, 23.797], [4.303, 7.869, 23.796], [7.802, 4.06, 22.271], [4.369, 1.577, 20.117], [7.791, 8.128, 18.523], [6.108, 0.475, 19.727], [0.586, 1.433, 19.468], [2.554, 2.941, 21.976], [4.302, 2.62, 23.795], [4.305, 8.326, 18.325], [7.799, 0.181, 23.745], [9.542, 0.222, 21.786], [7.962, 1.515, 19.379], [7.938, 1.547, 16.536], [0.806, 2.619, 23.795], [2.549, 0.217, 21.785], [4.292, 2.943, 18.667], [6.088, 7.076, 18.08], [9.214, 6.695, 17.832], [4.473, 2.558, 13.83], [2.465, 9.362, 18.235], [2.733, 1.744, 18.177], [0.815, 3.041, 16.436], [0.804, 9.307, 22.269], [9.552, 8.195, 21.982], [6.049, 0.22, 21.785], [0.8, 0.178, 23.738], [4.304, 4.058, 22.268], [2.55, 5.466, 21.784], [7.778, 9.506, 20.169], [5.999, 6.96, 12.859], [6.054, 6.721, 23.37], [6.048, 5.47, 21.784], [6.058, 5.66, 19.63], [0.759, 9.557, 20.204], [5.924, 4.227, 18.131], [4.304, 0.178, 23.741], [8.037, 4.168, 16.091], [6.055, 8.194, 21.982], [4.327, 9.562, 20.049], [9.541, 5.47, 21.784], [7.605, 3.037, 17.914], [9.561, 0.165, 19.673], [9.553, 2.945, 21.982], [2.554, 1.472, 23.368], [2.578, 5.731, 19.601], [4.303, 5.427, 23.74], [2.945, 6.878, 17.618], [7.77, 4.295, 19.986], [0.895, 4.296, 20.102], [2.768, 4.363, 18.014], [5.793, 1.713, 18.027], [6.593, 9.443, 12.685], [5.66, 0.246, 16.531], [0.916, 6.053, 16.076], [6.832, 9.419, 15.499], [4.404, 9.123, 16.346], [1.094, 3.015, 18.451], [0.817, 6.724, 19.41], [1.318, 2.63, 14.587], [10.11, 3.681, 14.355], [2.83, 1.205, 13.69], [4.371, 6.351, 14.731], [5.246, 1.814, 15.34], [7.931, 3.205, 14.016], [1.805, 9.187, 14.062], [2.82, 5.485, 16.151], [8.412, 0.037, 15.457], [0.742, 7.961, 17.618], [5.211, 8.38, 14.727]]}, "structure_after_r2SCAN": {"cell_angstrom": [10.5, 10.5, 29.0], "elements": "Si O O O O O O Si O Si O O Si O Si Si O O O O O O O Si O Si Si Si O Si O O Si O Si O O O Si Si O O O O O O Si Si O O O O O O Si Si O O O O O Si Si O O O O Si O Si O Si O Hf Hf O Hf Hf Hf O O Hf Hf O O Hf Hf O Hf O O O O O O O Hf O Hf Hf O O O Hf O O O O O O Hf O O Hf O O O Hf O O O Hf O O O Hf O Hf O O O O O O O Hf Hf O Hf Hf O O O O O O O Sc O O O Sc O Sc O O O O Gd O Sc Sc Gd Sc", "tags": "00010101010100010110011010101001110000010110100111100011001011001011111012222121222122121121212221111221221122111111122222211221112121211221211111111111111111111111", "positions_angstrom": [[4.192, 7.309, 6.325], [10.113, 2.678, 7.001], [5.676, 0.878, 5.203], [4.18, 5.104, 12.147], [7.445, 2.252, 6.708], [4.384, 9.188, 13.061], [2.158, 2.069, 6.479], [3.011, 9.929, 12.898], [2.629, 6.923, 6.097], [0.973, 0.426, 11.314], [1.363, 6.406, 8.425], [2.166, 5.55, 10.677], [7.486, 5.762, 8.659], [6.693, 7.176, 8.546], [5.198, 10.013, 6.022], [8.735, 0.264, 9.81], [8.448, 8.192, 6.458], [7.665, 5.183, 10.138], [8.056, 7.83, 11.089], [10.499, 6.681, 6.058], [5.989, 3.708, 5.335], [3.647, 3.368, 10.277], [0.134, 7.289, 10.56], [3.377, 1.341, 7.275], [9.962, 8.378, 12.853], [1.363, 6.176, 6.798], [0.404, 9.399, 13.68], [5.959, 2.256, 6.085], [6.062, 1.401, 12.908], [1.162, 3.162, 7.161], [6.44, 9.789, 7.043], [8.502, 3.324, 11.816], [0.816, 5.962, 9.894], [10.275, 10.507, 10.32], [8.837, 1.728, 7.305], [5.156, 6.067, 5.965], [8.263, 9.516, 8.861], [6.666, 4.734, 7.705], [5.213, 7.354, 9.163], [8.911, 4.658, 11.096], [4.788, 8.552, 5.419], [5.879, 4.108, 13.703], [4.636, 5.89, 9.689], [4.737, 2.256, 7.185], [7.741, 0.399, 11.054], [1.644, 3.34, 8.716], [6.424, 5.077, 6.111], [7.225, 0.304, 12.583], [7.873, 6.618, 19.603], [2.902, 3.631, 14.369], [0.415, 0.402, 12.887], [8.926, 6.031, 7.976], [8.643, 1.626, 8.913], [3.774, 10.405, 6.691], [5.192, 5.531, 13.321], [6.57, 8.005, 11.698], [4.245, 7.67, 7.922], [7.83, 5.786, 5.61], [2.302, 9.987, 11.384], [1.404, 4.589, 6.474], [9.195, 5.848, 12.231], [9.486, 7.354, 11.703], [8.938, 6.659, 6.465], [8.978, 0.225, 6.693], [10.485, 9.48, 15.205], [2.813, 1.052, 8.772], [10.243, 4.749, 10.119], [2.459, 2.386, 9.721], [1.514, 1.922, 10.958], [3.671, 4.991, 10.63], [5.465, 8.235, 10.515], [8.029, 9.513, 7.251], [9.295, 9.422, 17.579], [9.609, 1.252, 22.981], [4.361, 9.086, 21.88], [0.862, 7.647, 23.404], [6.11, 1.251, 22.982], [10.033, 4.496, 15.877], [9.609, 6.502, 22.98], [6.195, 9.52, 17.928], [2.611, 7.969, 21.588], [7.859, 9.089, 21.883], [2.61, 6.498, 22.977], [4.324, 4.128, 19.78], [0.857, 5.206, 23.347], [0.86, 3.835, 21.878], [9.599, 5.421, 19.242], [7.855, 5.208, 23.354], [2.525, 0.145, 19.274], [4.32, 6.66, 19.468], [7.861, 2.401, 23.407], [9.7, 3.876, 17.848], [6.11, 2.721, 21.592], [8.37, 0.64, 13.672], [7.861, 7.65, 23.408], [4.359, 7.647, 23.406], [7.859, 3.838, 21.881], [4.386, 1.38, 19.717], [7.803, 7.978, 18.142], [6.184, 0.344, 19.412], [0.634, 1.252, 19.116], [2.61, 2.719, 21.586], [4.358, 2.398, 23.406], [4.349, 8.217, 17.984], [7.855, -0.041, 23.356], [9.598, -0.001, 21.396], [8.071, 1.348, 19.075], [7.861, 1.44, 16.212], [0.862, 2.397, 23.405], [2.606, -0.006, 21.395], [4.339, 2.776, 18.265], [6.118, 6.97, 17.72], [9.266, 6.622, 17.48], [4.487, 2.441, 13.817], [2.556, 9.273, 17.862], [2.761, 1.612, 17.839], [0.772, 2.864, 16.099], [0.861, 9.085, 21.879], [9.609, 7.973, 21.592], [6.105, -0.002, 21.396], [0.857, -0.044, 23.349], [4.36, 3.836, 21.879], [2.607, 5.244, 21.394], [7.866, 9.3, 19.798], [6.154, 6.776, 12.74], [6.11, 6.499, 22.98], [6.104, 5.248, 21.394], [6.081, 5.52, 19.266], [0.793, 9.345, 19.788], [5.96, 4.129, 17.775], [4.36, -0.044, 23.351], [8.09, 4.055, 15.863], [6.111, 7.972, 21.592], [4.368, 9.369, 19.716], [9.598, 5.248, 21.395], [7.652, 2.96, 17.672], [9.615, -0.0, 19.333], [9.61, 2.723, 21.592], [2.61, 1.249, 22.979], [2.633, 5.556, 19.255], [4.36, 5.205, 23.35], [2.981, 6.783, 17.29], [7.81, 4.106, 19.601], [0.967, 4.125, 19.751], [2.815, 4.23, 17.639], [5.953, 1.635, 17.828], [6.771, 9.238, 12.734], [5.842, 0.224, 16.274], [0.961, 5.931, 15.759], [7.044, 9.227, 15.402], [4.52, 9.099, 16.043], [1.132, 2.86, 18.104], [0.866, 6.54, 19.06], [1.271, 2.465, 14.238], [10.142, 3.614, 14.056], [3.031, 1.018, 13.416], [4.492, 6.251, 14.604], [4.891, 1.877, 15.537], [7.941, 2.925, 13.905], [1.952, 8.986, 13.715], [2.873, 5.364, 15.842], [8.687, -0.242, 15.628], [0.841, 7.867, 17.256], [5.38, 8.273, 14.527]]}, "run_times": ["melt and quench of 2 cells with the learned potential PET-MAD, 64 runs (164 atoms): 2,049 to 6,253 s each on 4 vCPUs (AMD EPYC, Intel Xeon).", "r²SCAN relaxation in VASP, 128 runs (164 atoms): 1,185 to 4,456 s each on 16 vCPUs (AMD EPYC, Intel Xeon).", "HSE06 single point in VASP, 4 runs (164 atoms): 1,251 to 1,996 s each on 16 vCPUs (AMD EPYC, Intel Xeon)."]}